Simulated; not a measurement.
{"formula": "Co2AlSi2", "space_group": "P-3m1", "property": "dilute substitutional solute", "of": {"solute": "B", "on_the_site_of": "Si"}, "method": {"name": "r²SCAN supercell, relaxed in a fixed cell and corrected for its strain", "program": "dft", "known_error": "In pure non-magnetic metals, plain r²SCAN missed 22 measured heats of solution by 0.13 eV on average and up to 0.5, 32 changes of volume by 0.6 Å³ and up to 3.8, with transition metals' the worst, and 18 bindings with a vacancy by 0.07 eV and up to 0.2, and all three heats at saturation were 0.3 to 0.7 eV too high; no compound was checked."}, "notes": ["One atom of B took the place of one of Si in a supercell of 70 atoms that repeats every 10.0 Å, and the atoms were relaxed in the fixed cell.", "The remaining notes are on the crystal's structure and ground state.", "A real form can lie above another if it is made at high pressure or temperature. DFT can also misrank two forms, as r²SCAN puts rutile above anatase, and hcp Co above bcc.", "r²SCAN puts the magnetic metals Cr, Fe and Co too low in energy beside many of their compounds, so one that has been made can seem unstable, most of all where that element is among its competing phases."], "structure": {"cell": {"a": 3.894, "c": 4.583}, "sites": [["Co", "2d", "1/3", "2/3", 0.1618], ["Al", "1a", 0, 0, 0], ["Si", "2d", "1/3", "2/3", 0.6519]], "relaxed_in": "r²SCAN", "starting_structure": "a calculated one from the Materials Project"}, "values": {"replaces": "Si", "heat_of_solution_from_its_element_eV": 1.98, "chemical_potential_of_the_replaced_atom_for_that_heat_from_its_element_eV": -0.2, "heat_of_solution_at_saturation_eV": 1.98, "change_of_volume_Å3_per_solute_atom": -5.0}, "ground_state": {"method": "r²SCAN", "program": "dft", "energy_above_hull_meV_per_atom": 31, "magnetic_order": "none"}, "notes_on_the_results": {"notes": ["Its heat of solution on Si is 1.98 eV, counted from α-rhombohedral B (space group R-3m). That is for the growth of the host that favours the solute most, with a chemical potential, counted from the element at 0 K, of −0.20 eV for Si, in equilibrium with solid CoSi₂ from the Materials Project, solid Co₆Al₅Si from Alexandria and solid Co₂Al₃Si (structure by analogy). None of the compounds of B that were calculated would form first in that growth, so the heat at saturation is the same. The higher the heat at saturation, the less dissolves there. The other elements' sites weren't calculated, and may be cheaper.", "Relaxing moves the nearest atoms: 5 Co by between 0.14 Å inwards and 0.01 Å outwards; 3 Si by 0.05 Å inwards. The B ends 0.08 Å off the site, and as nearest neighbours has 5 Co at 2.17 to 2.42 Å, 3 Si at 2.59 to 2.66 Å and 1 Al at 2.64 Å. By the cell's stress and the host's bulk modulus, each atom of B would shrink the crystal by 5.0 Å³, or 41% of a mean atom's volume. For the fixed cell's strain, 0.01 eV has been taken off its energy there. This state has no moments, and no run started with one on the solute.", "No site between the atoms was calculated, and B usually prefers one in a metal. The cell was relaxed again after the B had been pushed 0.3 Å off its place, so that no symmetry could hold it. That gained no more than 0.02 eV. A lower form may still have been missed. Zero-point motion and the entropy of vibrations are left out.", "The remaining notes are on the crystal's structure and ground state.", "The crystal lies 31 meV per atom above another structure of this formula, one from our own calculations in space group P3m1."]}, "run_times": {"this_property": ["Choice of a supercell: 3 s on 16 vCPUs (AMD EPYC).", "r²SCAN single point (5 atoms, 2,520 k-points): 24 s on 4 vCPUs (AMD EPYC).", "r²SCAN single point, 2 runs (5 atoms, 2,520 k-points): 43 s each on 4 vCPUs (AMD EPYC).", "r²SCAN single point, 2 runs (70 atoms): 2.0 min (3×3×3 k-mesh, spin-polarised) and 4.9 min (180 k-points) on 16 vCPUs (AMD EPYC).", "r²SCAN relaxation in a fixed cell, 3 runs (70 atoms, 3×3×3 k-mesh): from 68 s (4 steps) to 95 s (6 steps) on 16 vCPUs (AMD EPYC), summing to 4.0 min.", "Together these used 3.0 vCPU-hours.", "Its runs, timed or not, include those on the perfect crystal, but not any shared ones behind its elements' energies and its competing phases."]}}